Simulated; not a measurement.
{"fragment": "SiH3", "formula": "SiH3", "covered_by": "F*, 21 in the cell, or 16.9 a nm²", "face": "tetragonal MoSi₂(112)", "about": "Part of a network of reactions for the thermal atomic layer deposition of MoSi2 on itself. The slab was cut from the crystal at rev-vdW-DF2's lattice (a = 3.215, c = 7.867 Å), and is 8.3 Å thick, with its lowest 57% of atoms held and Si outermost. In rev-vdW-DF2 it had the lowest surface energy of 19 endings of 9 low-index faces that aren't polar, each in its smallest cell, at chemical potentials midway between those of the film's equilibria with its two neighbouring solids. In rev-vdW-DF2's tests of this slab with Cl, CO and an adatom, a finer k-mesh than the energies' moved an energy of adsorption by up to 0.02 eV (1.8%), a wider cell (where the site was the same) by 0.03 eV (2.3%), and more held layers by 0.09 eV (7.4%), where the percentages are of those energies' mean size. Its outer atoms shift off their symmetric places, in patterns that lie within 0.02 eV a cell of one another. The film is taken to be this form of the crystal, though it may grow in another, or be amorphous.", "method": "Plane-wave PAW DFT in our DFT code. rev-vdW-DF2 made the structures and vibrations, from starts that learned potentials proposed, and r²SCAN+rVV10, optB88-vdW and RPBE are single points on those structures. optB88-vdW is close kin to rev-vdW-DF2, so their agreement shows little. RPBE has no dispersion, so it binds large fragments too weakly, to the slab and to each other. A star marks what is adsorbed. Energies are electronic, with no zero-point energy unless they say so. PET-MAD ran with D3 dispersion. The slab is Mo24Si60, with its lowest 48 atoms held, in a cell of 1.24 nm² by 25 Å, with a dipole correction. Its k-mesh is 2×2 shifted for structures and 3×3 for energies, which are extrapolated from a Gaussian smearing of 0.2 eV. Each energy had a search for lower electronic states. rev-vdW-DF2's also tested for a magnet, and the other methods have spin only where it found one. In a bond or a structure the slab's atoms are marked (s) and the layer's (l), and z is from the slab's highest atom under the layer alone. Atoms count as bonded within 1.22 times the sum of their covalent radii plus 0.1 Å, and hollows of different stacking aren't told apart. Wavenumbers are with the slab held still, so by the reduced mass the stretch of a bond to one of its atoms is too low, by up to about half where that atom is much the lighter. The layer is held still too, so the stretch of a heavy atom's bond to one of its light atoms can be several times too low. The layer's copies are spectators, and whatever the equation names is added to them. Every structure has that same count, which stay whole on the slab but are arranged anew, and its energy is taken against the layer alone, as its own search arranged it, which needn't be the lowest way. What is added can squeeze the spectators into the rest of a small cell, which can cost more than on a wide face at this coverage. Only a metal atom that is added, bare or in a complex, may bond to spectators, and not if one of its ligands is their like. Any other bond to one counts as another species, and so as another step. Whether such a layer would form, or last at a process's temperature, isn't tested here.", "the_layer_alone_in_rev-vdW-DF2": {"copies_by_their_bonds": {"F to 1 Si": 11, "F to 2 Si": 6, "F to 1 Mo and 1 Si": 4}, "it_rebuilds_the_face": "It moves atoms of the slab by up to about 1.4 Å."}, "known_errors": ["Against 9 binding energies of H, O and small molecules on Ru, Rh and Ir, derived from measurements, the mean absolute error was 0.33 eV (29% of the mean size) in rev-vdW-DF2, 0.49 (43%) in r²SCAN+rVV10, 0.33 (29%) in optB88-vdW and 0.29 (25%) in RPBE. In rev-vdW-DF2, all of them were too strong. RPBE's error is mostly that of NH₃ and two alkanes, which it binds too weakly or not at all. In rev-vdW-DF2, 7 differences between them of over 0.2 eV (0.61 on average) were 25% off, and 100% had the right sign. So rev-vdW-DF2 missed our pass mark (0.2 eV and 25%, with differences under 50% off and 85% right in sign). Trends between faces are barely tested. No measured case had a halogen, a precursor or a large ligand, or was on Mo or a compound.", "That check is of clean faces. Among spectators only two values were checked, water's binding among O on Ru and CO's barrier to burning among O on Rh (with 0.44 of a layer, against the measured 0.5), and the mean absolute error was 0.18 eV (20% of the mean size) in rev-vdW-DF2, 0.33 (37%) in r²SCAN+rVV10, 0.18 (21%) in optB88-vdW and 0.27 (30%) in RPBE. These are too few for a pass.", "A lower arrangement may exist. A fragment that is no step's reactant has seldom had such a start.", "Of 161 random states and tops on covered faces, a search twice as long from another seed found one lower by over 0.1 eV for 29 (18%), by 1.12 eV at most, and only a higher one for 25. It found one for 1 of the 2 that had none.", "In 14 random cases with no spin in the narrower cells, VASP's r²SCAN+rVV10 gave the saddles' heights over their two ends within 0.008 eV of this program's on average (1.0% of their mean size), and 0.04 eV at worst."], "search": "The learned potential PET-MAD relaxed 124 starts, and then 64 changes to the lowest. Some were set aside, as one of the slab's atoms left its site (44 starts); a spectator rose out of contact with the slab (14 starts); it bonded to a spectator (14 starts). Another learned potential relaxed the lowest again. DFT relaxed 3 of the proposed structures.", "reaction": "SiH4(g) → SiH3* + 0.5 H2(g)", "its_energy_eV": {"covered": {"rev-vdW-DF2": 0.43, "r²SCAN+rVV10": 0.28, "optB88-vdW": 0.28, "RPBE": 1.12, "range": "0.84 eV, 159% of their mean size (0.15 eV without RPBE)", "signs": "agree"}, "clean": {"rev-vdW-DF2": -0.78, "r²SCAN+rVV10": -0.85, "optB88-vdW": -0.8, "RPBE": -0.51}}, "rise_from_the_clean_face_eV": {"rev-vdW-DF2": 1.21, "r²SCAN+rVV10": 1.13, "optB88-vdW": 1.08, "RPBE": 1.63, "range": "0.55 eV, 44% of their mean size (0.13 eV without RPBE)", "signs": "agree"}, "in_rev-vdW-DF2": {"bonded": "Si to 1 Si", "bonded_on_the_clean_face": "Si to 1 Si", "bonds_to_the_slab_Å": {"Si1–Si(s)": [2.41]}, "own_bonds_Å": {"Si1–H2": 1.49, "Si1–H3": 1.48, "Si1–H4": 1.49}, "bader_charge_e": 0.35, "bader_charges_e": {"Si1": 2.19, "H2": -0.62, "H3": -0.61, "H4": -0.61}, "work_function_eV": {"the_layer_alone": 6.63, "with_it": 6.37}, "wavenumbers_cm-1": "108 133 197 267 508 528 824 905 917 2175 2205 2217", "to_the_nearest_spectators_Å": ["Si1–F(l) 3.03", "Si1–F(l) 3.23", "Si1–F(l) 3.24"], "structure_Å": "Si1 0.00 0.00 1.78; H2 -1.26 -0.75 2.01; H3 0.01 1.29 2.52; H4 1.18 -0.83 2.12; Si(s) 0.10 0.39 -0.59; F(l) -2.46 1.62 1.07; F(l) -0.04 3.06 0.74; F(l) 0.18 -3.02 0.61"}, "notes_on_the_results": {"doubts": ["SiH3*, with the layer, moves an atom of the slab by about 1.49 Å, so it doesn't simply lie on the face as that was cut."]}, "run_times": ["a search for a fragment's layers with the learned potential PET-MAD (113 atoms): 2,383 s on 16 vCPUs (AMD EPYC).", "anneals by molecular dynamics, and relaxations with a learned potential, and not DFT (105 atoms): 128 s on one shared H100.", "relaxations with a learned potential, and not DFT, 2 runs (105 to 109 atoms): 1 to 2 s each on one shared H100.", "rev-vdW-DF2 relaxation of a slab in our DFT code, 8 runs (105 to 109 atoms): 59 to 146 s each on 16 vCPUs (AMD EPYC, Intel Xeon).", "rev-vdW-DF2 single point on a slab in our DFT code, with a search for lower electronic states, 3 runs (105 to 109 atoms): 41 to 226 s each on 16 vCPUs (AMD EPYC).", "a search for a fragment's poses with the learned potential PET-MAD (88 atoms): 119 s on 16 vCPUs (AMD EPYC).", "a search for a fragment's poses among spectators with the learned potential PET-MAD (109 atoms): 1,711 s on 16 vCPUs (Intel Xeon).", "r²SCAN+rVV10 single point on a slab in our DFT code, with a search for lower electronic states, 2 runs (105 to 109 atoms): 104 to 198 s each on 16 vCPUs (AMD EPYC, Intel Xeon).", "optB88-vdW single point on a slab in our DFT code, with a search for lower electronic states, 2 runs (105 to 109 atoms): 36 to 107 s each on 16 vCPUs (AMD EPYC, Intel Xeon).", "RPBE single point on a slab in our DFT code, with a search for lower electronic states, 2 runs (105 to 109 atoms): 29 to 35 s each on 16 vCPUs (AMD EPYC).", "rev-vdW-DF2 force constants of an adsorbate by finite differences in our DFT code (109 atoms): 269 s on 16 vCPUs (AMD EPYC)."]}